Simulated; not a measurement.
{"material": "amorphous Ho₀.₈Zr₀.₂O₁.₃₇N₀.₁₅ on GaN", "family": "amorphous insulators on GaN and silicon carbide", "design": {"channel": "GaN", "host": "Ho", "guest": "Zr", "share": 0.2, "nitrogen": 0.1}, "what": "one cell of amorphous Ho₀.₈Zr₀.₂O₁.₃₇N₀.₁₅", "formula": "Ho32Zr8N6O55", "method": "Quenched from the melt with the learned potential PET-MAD, which also gave the vibrations, and relaxed with its cell in r²SCAN (our DFT code). The gap with vibrations is from one snapshot, so its difference from the gap at rest is noisy. A gap is at Γ. It passes over one filled level for every 20 anions, and up to as many empty ones that are spread over fewer than ten atoms. The optical permittivity is from r²SCAN in VASP.", "check_against_measurements": {"summary": "Barriers for holes were compared with 18 photoemission values from three groups, mostly of simple oxides on GaN. A change of insulator within one group's values was 0.63 eV off, against 1.03 eV for predicting no change, but among the metal oxides alone it was hardly better than predicting no change. Barriers for electrons failed the same check (1.6 eV off, no better than no change), and oxynitrides, the interface's own dipole and the other properties are unchecked.", "properties": {"barrier for holes": {"bar": "missed, with an error in a change of 0.63 eV, where 0.5 was allowed and predicting no change gives 1.03", "least_change_taken_as_resolved": "0.65 eV"}}, "failed": {"barrier for electrons": "an error in a change of 1.63 eV, against a bar of 0.50 and 1.60 for predicting no change"}}, "caveats": ["The learned potential treated Ho as Y. DFT has Ho with its 4f shell in the core, so the edges leave out any 4f levels.", "The hybrid's gaps of these glasses can miss those of real films by about 2 eV either way. Silica's is 9.9 eV against a measured 8.9 (Afanas'ev and Stesmans, 2000), and MgO's barriers on GaN are 2.3 eV for holes and 0.1 for electrons, against a measured 1.2 and 2.8 (Supardan and colleagues, 2019)."], "caution": "Some of these results are doubtful; see the notes after them.", "quench_ps": 13.8, "partly_crystallised": false, "density_g_cm3": 7.807, "optical_permittivity_zz": 4.156, "gap_ev": {"r2scan": 3.262, "hse06": 4.031, "dielectric_dependent_pbe0": 4.685, "dielectric_dependent_pbe0_with_vibrations": 4.396}, "cations": {"Ho": {"anions_around": 6.219, "median_bond_angstrom": 2.282}, "Zr": {"anions_around": 5.25, "median_bond_angstrom": 2.098}}, "largest_force_left_ev_angstrom": 0.027, "structure_from_learned_potential": {"lattice_angstrom": [[11.453, 0.0, 0.0], [0.0, 11.453, 0.0], [0.0, 0.0, 11.453]], "sites_fractional": [["O", 0.3467, 0.7423, 0.4102], ["O", 0.8797, 0.2095, 0.6155], ["Zr", 0.5011, 0.2739, 0.652], ["O", 0.1616, 0.3371, 0.7258], ["Ho", 0.7582, 0.7618, 0.0915], ["Ho", 0.201, 0.9953, 0.8841], ["N", 0.3654, 0.2618, 0.5329], ["Ho", 0.4626, 0.0705, 0.4428], ["O", 0.8378, 0.9269, 0.1829], ["O", 0.4568, 0.3956, 0.2222], ["Ho", 0.1956, 0.1601, 0.6414], ["O", 0.6797, 0.3869, 0.3405], ["Ho", 0.7204, 0.566, 0.6195], ["O", 0.326, 0.0256, 0.3049], ["O", 0.3414, 0.5071, 0.4666], ["Ho", 0.5641, 0.5488, 0.8726], ["Ho", 0.2225, 0.3476, 0.4032], ["Ho", 0.9897, 0.0834, 0.4018], ["O", 0.5945, 0.6188, 0.4583], ["Ho", 0.3361, 0.5219, 0.1236], ["O", 0.1552, 0.5706, 0.7638], ["Zr", 0.7957, 0.5331, 0.3321], ["Zr", 0.8925, 0.1117, 0.7677], ["Ho", 0.4805, 0.7587, 0.5737], ["O", 0.8583, 0.7086, 0.6544], ["O", 0.4432, 0.6757, 0.1626], ["O", 0.9571, 0.5937, 0.3417], ["O", 0.8402, 0.9592, 0.7001], ["O", 0.351, 0.8638, 0.8383], ["N", 0.5894, 0.9197, 0.4034], ["Zr", 0.8979, 0.0596, 0.0921], ["N", 0.1891, 0.534, 0.2553], ["O", 0.2652, 0.1208, 0.0422], ["Ho", 0.4611, 0.8029, 0.0158], ["N", 0.986, 0.3718, 0.0042], ["O", 0.9524, 0.4414, 0.7777], ["O", 0.6026, 0.8869, 0.6569], ["O", 0.8656, 0.7634, 0.9192], ["O", 0.1011, 0.7562, 0.4747], ["N", 0.2487, 0.3801, 0.9938], ["Ho", 0.2861, 0.4755, 0.6534], ["Ho", 0.996, 0.3775, 0.5984], ["Ho", 0.5452, 0.7539, 0.3028], ["Ho", 0.9965, 0.8603, 0.6197], ["O", 0.0498, 0.9897, 0.0239], ["O", 0.796, 0.1115, 0.3911], ["O", 0.1316, 0.4875, 0.5178], ["Ho", 0.6457, 0.3282, 0.159], ["O", 0.9522, 0.7208, 0.1451], ["Ho", 0.4626, 0.9945, 0.7477], ["Ho", 0.9504, 0.6356, 0.7993], ["O", 0.01, 0.1392, 0.2055], ["O", 0.0855, 0.9266, 0.3071], ["O", 0.1011, 0.8076, 0.8033], ["O", 0.7596, 0.5368, 0.813], ["O", 0.2369, 0.8468, 0.0429], ["O", 0.5966, 0.8692, 0.149], ["O", 0.5116, 0.2163, 0.0407], ["Ho", 0.9502, 0.7884, 0.3281], ["Ho", 0.1942, 0.985, 0.1669], ["O", 0.4358, 0.3996, 0.7695], ["O", 0.1092, 0.0038, 0.5485], ["O", 0.3791, 0.6288, 0.9316], ["Ho", 0.2352, 0.8999, 0.4425], ["O", 0.5498, 0.1653, 0.2919], ["O", 0.6048, 0.1443, 0.5635], ["Zr", 0.2051, 0.6177, 0.4102], ["O", 0.0804, 0.6031, 0.9716], ["Ho", 0.3951, 0.197, 0.1894], ["Zr", 0.2639, 0.7078, 0.8196], ["O", 0.6634, 0.4169, 0.9886], ["Zr", 0.8264, 0.3943, 0.9101], ["O", 0.3383, 0.6687, 0.6699], ["O", 0.5869, 0.6618, 0.7149], ["O", 0.8366, 0.4486, 0.5058], ["Ho", 0.7238, 0.9755, 0.5347], ["O", 0.5391, 0.1741, 0.796], ["N", 0.3108, 0.1131, 0.7844], ["Ho", 0.1249, 0.2551, 0.0931], ["O", 0.6066, 0.3935, 0.5776], ["Ho", 0.5091, 0.4486, 0.41], ["O", 0.5838, 0.9453, 0.8977], ["O", 0.8929, 0.9074, 0.4655], ["O", 0.7343, 0.6894, 0.2707], ["O", 0.0605, 0.0916, 0.7805], ["O", 0.2279, 0.2596, 0.2448], ["Ho", 0.7045, 0.8149, 0.8031], ["Ho", 0.7408, 0.2686, 0.4872], ["Ho", 0.0452, 0.7944, 0.0016], ["Ho", 0.3742, 0.2519, 0.9027], ["O", 0.8269, 0.466, 0.1786], ["Ho", 0.012, 0.5368, 0.152], ["O", 0.376, 0.9465, 0.5688], ["O", 0.745, 0.1591, 0.1169], ["O", 0.0839, 0.2432, 0.4809], ["O", 0.7858, 0.243, 0.8422], ["Zr", 0.1163, 0.4347, 0.8853], ["Ho", 0.6713, 0.0199, 0.255], ["O", 0.6234, 0.7096, 0.9582], ["Ho", 0.6516, 0.1223, 0.9398], ["O", 0.832, 0.0393, 0.9273]]}, "structure_after_r2scan": {"lattice_angstrom": [[11.252, 0.052, -0.439], [0.052, 11.401, -0.174], [-0.439, -0.174, 11.58]], "sites_fractional": [["O", 0.3292, 0.7236, 0.4206], ["O", 0.8801, 0.2096, 0.616], ["Zr", 0.5115, 0.2753, 0.6418], ["O", 0.1765, 0.3342, 0.7339], ["Ho", 0.7608, 0.7675, 0.0894], ["Ho", 0.2013, 0.997, 0.9051], ["N", 0.3588, 0.2294, 0.5517], ["Ho", 0.4526, 0.0667, 0.44], ["O", 0.8332, 0.9321, 0.1821], ["O", 0.4685, 0.4138, 0.2015], ["Ho", 0.19, 0.1467, 0.6553], ["O", 0.6806, 0.3941, 0.3332], ["Ho", 0.7178, 0.5677, 0.6144], ["O", 0.3058, 0.0039, 0.3331], ["O", 0.3422, 0.4817, 0.4702], ["Ho", 0.5671, 0.5567, 0.8628], ["Ho", 0.2277, 0.3193, 0.4235], ["Ho", 0.9854, 0.0729, 0.407], ["O", 0.595, 0.6314, 0.4553], ["Ho", 0.3327, 0.5336, 0.1144], ["O", 0.1533, 0.5662, 0.7656], ["Zr", 0.8119, 0.5282, 0.3354], ["Zr", 0.8907, 0.1135, 0.7685], ["Ho", 0.4741, 0.7577, 0.5705], ["O", 0.8596, 0.7027, 0.6508], ["O", 0.4467, 0.6811, 0.1669], ["O", 0.9778, 0.5875, 0.3399], ["O", 0.8435, 0.9563, 0.7015], ["O", 0.3509, 0.8641, 0.8507], ["N", 0.5872, 0.9274, 0.3958], ["Zr", 0.8966, 0.0621, 0.0972], ["N", 0.1918, 0.5354, 0.2426], ["O", 0.2547, 0.118, 0.0598], ["Ho", 0.4558, 0.8008, 0.0231], ["N", 0.9879, 0.3732, 0.0], ["O", 0.9536, 0.4382, 0.7741], ["O", 0.6026, 0.8918, 0.6522], ["O", 0.866, 0.7635, 0.921], ["O", 0.089, 0.7479, 0.4777], ["N", 0.2558, 0.371, 0.9996], ["Ho", 0.2855, 0.4785, 0.655], ["Ho", 0.0003, 0.3702, 0.6026], ["Ho", 0.5658, 0.759, 0.3015], ["Ho", 0.991, 0.8506, 0.619], ["O", 0.0421, 0.9812, 0.0324], ["O", 0.7933, 0.114, 0.3861], ["O", 0.1314, 0.4693, 0.516], ["Ho", 0.6581, 0.3451, 0.1448], ["O", 0.9543, 0.7202, 0.1445], ["Ho", 0.4534, 0.9911, 0.7516], ["Ho", 0.9511, 0.6362, 0.8013], ["O", 0.0209, 0.1403, 0.2106], ["O", 0.0746, 0.9225, 0.3112], ["O", 0.0942, 0.8007, 0.8106], ["O", 0.7602, 0.5412, 0.8047], ["O", 0.2435, 0.8531, 0.0557], ["O", 0.5996, 0.8687, 0.1492], ["O", 0.5147, 0.2337, 0.0224], ["Ho", 0.9454, 0.7855, 0.3293], ["Ho", 0.1885, 0.9905, 0.183], ["O", 0.4457, 0.4073, 0.7606], ["O", 0.1034, 0.9929, 0.5592], ["O", 0.378, 0.6278, 0.9314], ["Ho", 0.2253, 0.8861, 0.4517], ["O", 0.5283, 0.1615, 0.2897], ["O", 0.6146, 0.152, 0.5542], ["Zr", 0.19, 0.6002, 0.4058], ["O", 0.0879, 0.5989, 0.9768], ["Ho", 0.4007, 0.2288, 0.165], ["Zr", 0.2618, 0.71, 0.815], ["O", 0.6728, 0.4296, 0.9794], ["Zr", 0.8275, 0.3965, 0.8967], ["O", 0.3336, 0.6698, 0.6693], ["O", 0.587, 0.6666, 0.7093], ["O", 0.8437, 0.4506, 0.5052], ["Ho", 0.7197, 0.9802, 0.5358], ["O", 0.5321, 0.1738, 0.7815], ["N", 0.3067, 0.1044, 0.8037], ["Ho", 0.1273, 0.26, 0.1028], ["O", 0.6032, 0.4003, 0.557], ["Ho", 0.5089, 0.4695, 0.3911], ["O", 0.5954, 0.9545, 0.8926], ["O", 0.8836, 0.9045, 0.465], ["O", 0.751, 0.6896, 0.2735], ["O", 0.0613, 0.0975, 0.7943], ["O", 0.245, 0.2664, 0.2535], ["Ho", 0.7019, 0.8204, 0.8031], ["Ho", 0.7391, 0.2721, 0.4785], ["Ho", 0.0513, 0.7909, 0.0097], ["Ho", 0.3761, 0.2672, 0.8793], ["O", 0.8329, 0.4548, 0.1844], ["Ho", 0.0114, 0.5368, 0.1468], ["O", 0.3763, 0.938, 0.5725], ["O", 0.74, 0.1655, 0.1182], ["O", 0.0806, 0.2289, 0.4892], ["O", 0.7727, 0.2471, 0.8263], ["Zr", 0.1199, 0.4321, 0.889], ["Ho", 0.664, 0.0293, 0.2526], ["O", 0.6202, 0.7173, 0.9542], ["Ho", 0.6531, 0.1331, 0.9315], ["O", 0.8359, 0.0572, 0.9278]]}, "notes_on_the_results": {"known_limit": "Against 12 measured cases on GaN and SiC, ten of this method's conduction edges were within about 0.8 eV, as often high as low. MgO's was about 3 eV too low, and that of an oxide of Al and Ti 1.5 eV too high. So a change in the barrier for electrons between insulators was no better than predicting none. Where our DFT code holds a lanthanide's 4f shell in the core, it uses pslibrary's PAW files with an added f projector. That projector was set by agreement with VASP, so a repeat in VASP isn't wholly independent. "}, "run_times": ["r²SCAN and HSE06 on the channel's crystal in our DFT code (4 atoms): 11 s on 16 vCPUs (Intel Xeon).", "melt, quench and vibrations of the glass with PET-MAD, 6 runs (101 atoms): 1,975 to 2,127 s each on 4 vCPUs (AMD EPYC).", "r²SCAN relaxation of the glass in our DFT code, 6 runs (101 atoms): 141 to 811 s each on 16 vCPUs (AMD EPYC, Intel Xeon).", "levels of the glass in our DFT code, once with HSE06 and twice with dielectric-dependent PBE0, 6 runs (101 atoms): 231 to 613 s each on 16 vCPUs (AMD EPYC, Intel Xeon).", "melt and quench of the insulator on the channel with PET-MAD, 10 runs (280 atoms): 1,167 to 1,548 s each on 16 vCPUs (AMD EPYC, Intel Xeon).", "r²SCAN relaxation of the stack in our DFT code, 10 runs (370 atoms): 350 to 778 s each on 16 vCPUs (AMD EPYC, Intel Xeon)."]}